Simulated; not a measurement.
{"property": "binding of a point defect to a dislocation", "host": "GaAs", "host_structure": "zinc-blende", "dislocation": "30° Shockley partial", "burgers_vector": "1/6⟨112⟩, 2.31 Å long", "line": "⟨110⟩", "glide_plane": "{111}", "core": "Ga core", "form": "glide set, with its core atoms paired along the line", "defect": "B in place of Ga", "series": ["Substitutes for Ga, and its vacancy, at the 30° Shockley partial (Ga core) in GaAs, by defect", "B in place of Ga at the dislocations of GaAs, by dislocation"], "definition": "The defect's energy in the perfect crystal less that at its best place found at the core, each over the same cell without it, so that a positive value means attraction. The defect is defined by the atoms added and removed, and may take any shape. The main value has the Fermi level at the middle of each method's own gap, and on each side the charge that HSE06 makes stable there, among those found. The cores' own bands keep their filling.", "cell": "A periodic cell of 576 atoms, 16.0 Å long along the line, has two straight dislocations of opposite sign, joined by a ribbon of intrinsic stacking fault. Each lies 19 Å from the nearest other, and the cell was strained to cancel its mean stress, except along the line. The two cores are chemically unlike, and can carry opposite charges, which shifts each one's electrostatic potential. One dislocation takes the defect.", "method": "Plane-wave PAW DFT in our DFT code, at 0 K, with no vibrations or spin–orbit coupling. Every run has a cutoff of 330 eV (the middle of its fade, and below the program's default for many elements), with our DFT code's larger frozen core for As, and Gaussian smearing of 0.01 eV. r²SCAN relaxed the structures, at its own lattice. The values in HSE06 and a dielectric-dependent r²SCAN hybrid (8.6% exact exchange, which is 1/ε∞ in r²SCAN) are single points on those. Each supercell's energy follows our DFT code's search for lower electronic states, magnetic ones included. The reference is a perfect supercell of 576 atoms with the same length along the line. Forces are under 0.02 eV/Å, at the k-point (¼, ¼, ¼). Charged cells have Kumagai and Oba's correction, with r²SCAN's static permittivity (a mean of 13.7), and the two cells are aligned by the potential at the atoms farthest from the cores. A charge counts only where our own test finds its carriers bound to the defect, and not spread through the cell or along a core. A carrier that only a hybrid's own relaxation would trap is missed.", "search": "At the core the learned potential PET-MAD made 62 relaxations, from unlike sites and from random leaps. At each charge of the main search another learned potential relaxed 42 starts. DFT relaxed 18 structures: the lowest of those and some sites picked for their strain or bonding, and at other charges its own lowest and some with a bond opened. The perfect crystal was searched likewise, with 3 in DFT.", "known_errors": "This kind of calculation missed its small check against measurements. In Si, r²SCAN binds neutral O 44% and neutral B 90% more strongly than measured, and neutral Au 53% more weakly, though measurements average over sites. A weaker check of sites, mostly against images of nitride alloys, passed with 9 of 10: in eight cases in GaN, AlN and diamond (four from one experiment) r²SCAN puts the solute on the observed side of the core, as its size alone would, and in GaN it picks the dislocation that gathers more Al, but not the one that gathers more Mg. Binding energies in other hosts, and the charge levels, are unchecked. In 15 repeats, a cell with 1.8 times the atoms changed r²SCAN's binding by 0.025 eV (3%) on average, and by up to 0.08 eV (20%) for a charged dopant in GaAs. In 5, a longer line changed it by 0.016 eV (1%) on average. In 29 random cases, two searches from different seeds, one twice as wide and neither with exchanges of atoms, gave main values within 0.05 eV in 25. For a vacancy and an interstitial in SiC they differed by 0.6 and 0.7 eV (19 and 66%). In 6 cases the energy at some charge differed by over 0.1 eV, so the other charges and the levels are less sure. On 67 bindings in 14 semiconductors, r²SCAN in VASP differed by 0.024 eV (2%) on average, and at most by 0.18 eV (43%), for Cu in InP. That leaves out five in which VASP ended in another spin state, and those in which it gave no value. In 58 tests of r²SCAN, PBEsol and RPBE on small cells, these settings gave forces within 0.5% of those at 600 eV with the default cores.", "charge": {"at_the_core": 0, "in_the_perfect_crystal": 0}, "binding_energy_eV": {"r²SCAN": 0.37, "HSE06": 0.38, "dielectric-dependent r²SCAN hybrid": 0.38}, "by_charge": {"+2": {"r²SCAN at the core": "3 As at 2.04–2.05 Å, 0.0 μB, but not stable while the clean core is neutral, so the core itself may hold these carriers", "r²SCAN in the perfect crystal": "leaves holes in a band"}, "+1": {"r²SCAN at the core": "3 As + 1 Ga at 2.10–2.23 Å, 1.0 μB, but not stable while the clean core is neutral, so the core itself may hold these carriers", "r²SCAN in the perfect crystal": "not calculated"}, "0": {"r²SCAN at the core": "4 As at 2.12–2.17 Å, 0.0 μB", "r²SCAN in the perfect crystal": "4 As at 2.17 Å, 0.0 μB", "binding_eV": {"r²SCAN": 0.37, "HSE06": 0.38}}, "−2": {"r²SCAN at the core": "changes the other dislocation's bonds, probably by passing carriers to it", "r²SCAN in the perfect crystal": "leaves electrons in a band"}}, "charge_levels": {"about": "Transitions between the charges that count, in eV above the perfect crystal's valence edge, so with no shallow, hydrogen-like ones. HSE06 has only the charges that r²SCAN makes stable in or near its gap, at the core or in the crystal. The core's are given only within the window in which the clean core stays neutral, as judged by the clean array's bands and by opening a bond to trap two carriers.", "r²SCAN": {"crystal's_gap": 0.96, "in_the_perfect_crystal": "none found", "window": [0.18, 0.88], "at_the_core": "none found", "binding_eV_with_the_Fermi_level_at_the_window's_ends": [0.37, 0.37]}, "HSE06": {"crystal's_gap": 1.36, "in_the_perfect_crystal": "none found", "window": [0.42, 1.27], "at_the_core": "none found", "binding_eV_with_the_Fermi_level_at_the_window's_ends": [0.38, 0.38]}}, "by_place": {"about": "r²SCAN's binding at each unlike place that it relaxed, with the charge 0 there and in the perfect crystal.", "columns": ["x from the core's middle (Å)", "y", "the clean site's volume (% over the crystal's)", "nearest atoms", "binding (eV)"], "rows": [[-1.1, 3.9, -4.7, "4 As at 2.12–2.17 Å", 0.37], [0.0, 0.8, -0.4, "3 As + 1 Ga at 2.10–2.23 Å", 0.34], [0.1, 0.8, -1.0, "3 As + 1 Ga at 2.10–2.22 Å", 0.3], [11.1, -9.4, 0.0, "4 As at 2.17–2.18 Å", 0.0, "between the dislocations"], [1.9, -2.7, 5.0, "4 As at 2.17–2.25 Å", -0.42]]}, "structures_in_r²SCAN": {"about": "Of the main states. Atoms are given in Å from the guest, with z along the line, and at the core y normal to {111}. The crystal's nearest neighbours are 2.45 Å apart. A Löwdin charge depends on its basis, and suits only a comparison of the two places.", "clean_core": {"period_ang": 8.02, "in_8.02_ang_of_line": {"rings_of_3_4_5_or_7_atoms": {"5": 3}, "atoms_without_their_four_usual_neighbours": {"Ga bonded to 3 As and 1 Ga": 2}}, "shortest_and_longest_bonds_ang": {"Ga–As": [2.41, 2.56], "Ga–Ga": [2.48, 2.48]}, "least_and_greatest_bond_angle_deg": [88, 129]}, "at_the_core": {"ang_from_the_core's_middle": 4.1, "side": "the extra half-plane's (compressed)", "clean_site's_Voronoi_volume_percent_over_the_crystal's": -4.7, "clean_site's_neighbours": {"As": 4}, "nearest_atoms": "4 As at 2.12–2.17 Å", "ang_off_its_site": 0.01, "host_atoms_that_moved_over_0.3_bonds": 0, "Lowdin_charge_e": -0.4, "moment_added_to_the_cell_muB": 0.0, "atoms": ["B 0.00 0.00 0.00", "As -0.02 2.12 -0.02", "As 1.02 -0.76 1.71", "As -1.98 -0.86 0.12", "As 0.98 -0.75 -1.78", "Ga 1.17 -3.16 1.15", "Ga 1.08 -3.16 -1.31", "Ga -3.32 -0.15 -1.83", "Ga 3.37 -0.09 1.75", "Ga 2.26 3.06 -0.13", "Ga -1.14 3.07 -1.98", "Ga -1.15 3.08 1.97", "Ga 0.01 -0.11 3.90", "Ga -3.32 -0.15 2.09", "Ga 0.01 -0.11 -3.95", "Ga 3.33 -0.09 -2.13", "Ga -2.09 -3.39 0.28"]}, "in_the_perfect_crystal": {"nearest_atoms": "4 As at 2.17 Å", "ang_off_its_site": 0.0, "host_atoms_that_moved_over_0.3_bonds": 0, "Lowdin_charge_e": -0.37, "moment_added_to_the_cell_muB": 0.0, "relaxation_volume_from_the_cell's_pressure_ang3": -21.4, "atoms": ["B 0.00 0.00 0.00", "As 0.00 2.17 0.00", "As -2.04 -0.72 0.00", "As 1.02 -0.72 1.78", "As 1.02 -0.72 -1.78", "Ga -1.13 3.19 1.97", "Ga -1.13 3.19 -1.97", "Ga -3.39 0.00 1.97", "Ga -3.39 0.00 -1.97", "Ga 2.27 3.19 0.00", "Ga -2.25 -3.21 0.00", "Ga 1.13 -3.21 1.95", "Ga 1.13 -3.21 -1.95", "Ga 3.40 0.01 1.95", "Ga 3.40 0.01 -1.95", "Ga -0.01 0.00 3.93", "Ga -0.01 0.00 -3.93"]}}, "run_times": ["r²SCAN relaxation of the host alone in the dipole's cell, with a search for lower electronic states, in our DFT code (576 atoms): 48 s on one H200.", "a search of a defect's sites and shapes, with the learned potential PET-MAD, 2 runs (576 atoms): 159 to 163 s each on 16 vCPUs (Intel Xeon).", "r²SCAN relaxation of the defect in the dipole's cell, with a search for lower electronic states, in our DFT code, 18 runs (576 atoms): 46 to 266 s each on one H100.", "relaxations with a learned potential, and not DFT, 7 runs (576 atoms): 3 to 11 s each on one shared H100.", "r²SCAN relaxation of the host after the guest has left, in the dipole's cell, with a search for lower electronic states, in our DFT code (576 atoms): 71 s on one H100.", "HSE06 single point of the defect in the dipole's cell, with a search for lower electronic states, in our DFT code, 2 runs (576 atoms): 98 to 99 s each on one H100.", "HSE06 single point of the host alone in the dipole's cell, with a search for lower electronic states, in our DFT code (576 atoms): 93 s on one H100.", "r²SCAN relaxation of carriers that the clean core traps, in the dipole's cell, with a search for lower electronic states, in our DFT code, 2 runs (576 atoms): 45 to 261 s each on one H200.", "HSE06 single point of carriers that the clean core traps, in the dipole's cell, with a search for lower electronic states, in our DFT code (576 atoms): 93 s on one H200.", "dielectric-dependent r²SCAN hybrid single point of the defect in the dipole's cell, with a search for lower electronic states, in our DFT code (576 atoms): 124 s on one H100.", "dielectric-dependent r²SCAN hybrid single point of the host alone in the dipole's cell, with a search for lower electronic states, in our DFT code (576 atoms): 113 s on one H200.", "r²SCAN relaxation of the host alone in the perfect supercell, with a search for lower electronic states, in our DFT code (576 atoms): 41 s on one H100.", "r²SCAN relaxation of the defect in the perfect supercell, with a search for lower electronic states, in our DFT code, 3 runs (576 atoms): 44 to 61 s each on one H100.", "HSE06 single point of the defect in the perfect supercell, with a search for lower electronic states, in our DFT code (576 atoms): 99 s on one H100.", "HSE06 single point of the host alone in the perfect supercell, with a search for lower electronic states, in our DFT code (576 atoms): 87 s on one H200.", "dielectric-dependent r²SCAN hybrid single point of the defect in the perfect supercell, with a search for lower electronic states, in our DFT code (576 atoms): 127 s on one H100.", "dielectric-dependent r²SCAN hybrid single point of the host alone in the perfect supercell, with a search for lower electronic states, in our DFT code (576 atoms): 114 s on one H200."]}